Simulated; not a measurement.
{"formula": "Y2RuGa6", "space_group": "P-3m1", "property": "optical response and colour of a metal", "method": {"name": "r²SCAN", "program": "dft", "known_error": "In our tests on 21 metals, its reflectance near 633 nm missed the measured one by 4 percentage points in the median, but by 19 to 28 in copper, TiN and AuAl₂, and in an earlier test by 38 in VN."}, "notes": ["The spectrum is that of independent particles, without local fields or spin–orbit coupling. The free electrons' damping isn't calculated, but taken as 0.1 eV. The transitions between bands are smeared by 0.1 eV, and their lifetimes, which would smooth peaks and dips, are left out.", "A reflectance is a flat surface's at normal incidence, and the colour is that of its mirror reflection in daylight. They and ε are means over polarisations. The film is free-standing and has that mean ε, and the sunlight is AM1.5G. The sphere is far smaller than the wavelength, and a value for a range is a mean over photon energy. The dip is the lowest clear local minimum from 390 to 750 nm, and its place is only rough.", "The lowest plasmon is taken as the first energy at which ε₁ rises through zero with an ε₂ under 2, or under 5 if that zero is sharp. The strongest peak of energy loss can lie far higher. Over 8 eV ε₁ often grazes zero, so the plasmon can be many eV wide, and another zero could have counted. Its energy hasn't been tested against measurement."], "values": {"unscreened_plasma_energy_of_free_electrons_eV": 3.55, "least_unscreened_plasma_energy_over_polarisations_eV": 3.3, "polarisation_of_plasmon_and_onset": "along c", "lowest_plasmon_eV": 14.59, "interband_onset_eV": null, "reflectance_percent": {"450 nm": 55, "550 nm": 54, "633 nm": 54, "650 nm": 54}, "permittivity_at_633_nm": {"ε1": 2.0, "ε2": 22}, "dip_in_reflectance": {"wavelength_nm": 550, "reflectance_percent": 54}, "interband_ε2": {"0.5 eV": 64, "0.75 eV": 69, "1 eV": 42, "1.25 eV": 31, "1.5 eV": 29, "2 eV": 23, "3 eV": 21, "5 eV": 10}, "colour_CIELAB": {"L*": 79, "a*": 1, "b*": -1, "C*": 1}, "sunlight_absorbed_by_an_opaque_piece_percent": 40, "daylight_through_a_10_nm_film_percent": 20, "width_of_hyperbolic_range_eV": 0.0, "absorption_of_a_small_sphere_in_water_um2_per_um3": {"400 to 700 nm": 12, "700 to 1350 nm": 4.7}, "mean_interband_ε2_from_800_to_2500_nm": 46}, "structure": {"cell": {"a": 5.75, "c": 5.713}, "sites": [["Y", "2d", "1/3", "2/3", 0.1526], ["Ru", "1a", 0, 0, 0], ["Ga", "6i", 0.1745, 0.8255, 0.6777]], "relaxed_in": "r²SCAN", "starting_structure": "a calculated one from the Alexandria database"}, "ground_state": {"method": "r²SCAN", "program": "dft", "energy_above_hull_meV_per_atom": 107, "magnetic_order": "none"}, "notes_on_the_results": {"notes": ["The free electrons' plasma energy is 3.55 eV (3.3 across c and 4.0 along c). The plasmon is given for light polarised along c, where the crystal conducts best. That polarisation's ε₁ first rises through zero at 1.15 eV, but with an ε₂ of 29 that is too damped to count as a plasmon. The lowest zero that is sharp, or has little loss, is the plasmon at 14.59 eV.", "For light polarised along c, the ε₂ of the transitions between bands is already over 1 at 0.3 eV, the lowest energy that is looked at, so no onset is given. A clear window, in which it stays under 1 just above the plasmon, is looked for only where the plasmon lies under 5 eV.", "At 633 nm, by axis, ε is 3.6 + 23i across c and −1.2 + 21i along c.", "The absorption of a small sphere of it in water has no strong, clear peak between 0.5 and 5 eV, but rises to 54 μm² per μm³ by 5 eV. The sphere's plasmon needs ε₁ near −3.5 and a small ε₂.", "From 1.74 eV to 2.27 eV, ε₁ is negative for one polarisation and positive for another, and that is the widest of several such stretches. But to count as hyperbolic it has to be larger in size than ε₂ in both, and no such range is 0.05 eV wide. Within that stretch it comes nearest at 2.12 eV, where ε is 2.6 + 24i across c and −2.0 + 19i along c."]}, "run_times": {"this_property": ["r²SCAN single point with independent-particle optics (9 atoms, 486 k-points, 123 bands, k·p interpolation between the k-points): 76 s on 4 vCPUs (AMD EPYC)."]}}